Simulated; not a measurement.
{"formula": "LaRuSi", "space_group": "P4/nmm", "property": "plasma frequency and Fermi velocity", "method": {"name": "r²SCAN", "program": "The DFT code and BoltzTraP2 26.3.1", "known_error": "In our tests on 28 metals, its plasma frequencies missed the measured ones by 13% in the median and were mostly too high, most of all in the magnets Fe and FeSn, at 1.7 and 2.6 times the measured."}, "notes": ["BoltzTraP2 interpolated the bands from 160 irreducible k-points. The sums over the Fermi surface are at 300 K, without spin–orbit coupling. The plasma frequency is Drude's, unscreened. All electrons are taken to have one mean free path λ, which isn't calculated. Correlations that make electrons heavier are left out."], "values": {"plasma_frequency_eV": 3.56, "rms_fermi_velocity_1e5_m_per_s": 3.75, "resistivity_times_mean_free_path_1e-16_ohm_m2": 15.5, "lowest_plasma_frequency_eV": 3.37, "highest_plasma_frequency_eV": 3.92, "resistivity_times_mean_free_path_along_best_axis_1e-16_ohm_m2": 12.5, "resistivity_times_mean_free_path_along_worst_axis_1e-16_ohm_m2": 17.6}, "structure": {"origin_choice": 2, "cell": {"a": 4.247, "c": 7.191}, "sites": [["La", "2c", 0.25, 0.25, 0.3132], ["Ru", "2a", 0.75, 0.25, 0], ["Si", "2c", 0.25, 0.25, 0.8373]], "relaxed_in": "r²SCAN", "starting_structure": "a measured one from the Crystallography Open Database"}, "ground_state": {"method": "r²SCAN", "program": "dft", "energy_above_hull_meV_per_atom": 0, "magnetic_order": "none"}, "notes_on_the_results": {"notes": ["The plasma frequency is 3.37 eV in the ab plane and 3.92 along c, with a root mean square of 3.56.", "The resistivity times λ is 17.6 × 10⁻¹⁶ Ω m² in the ab plane and 12.5 along c, with a harmonic mean of 15.5."]}, "run_times": {"this_property": ["r²SCAN single point with band energies, 2 runs (6 atoms, 384 k-points): 14 s (bands at 72 k-points) and 28 s (bands at 160 k-points) on 4 vCPUs (AMD EPYC).", "r²SCAN single point with band energies (6 atoms, 384 k-points, bands at 320 k-points): 10 s on 16 vCPUs (AMD EPYC).", "BoltzTraP2, band interpolation and Boltzmann transport, 2 runs (6 atoms, 6 bands): 2 s (72 irreducible k-points) and 2 s (160 irreducible k-points) on 4 vCPUs (AMD EPYC).", "Together these used 5.7 vCPU-minutes."]}}